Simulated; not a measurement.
{"formula": "BaPdRuO6", "space_group": "P312", "property": "magnetic ground state among collinear orders", "method": {"name": "r²SCAN", "program": "dft", "known_error": "On oxides and halides that come out as metals without a U in our tests, it told rightly whether a magnet has a net moment or is an antiferromagnet in 25 of 44, and gave moments to 32 of 38 that have no magnetic order. Its competing phases and elements may have used one too. Put on one zero, their energies agreed within 0.13 meV per atom in nine of ten, but about one magnetic run in fifty ended in another state."}, "notes": ["The moments are spins alone, and a site's is that within a sphere whose radius is about 0.4 of its atom's shortest bond. That holds only a third to three quarters of a 4d or 5d ion's spin.", "The polarisation is averaged over about 0.1 eV.", "Without a U, r²SCAN can turn an insulating oxide or halide with moments into a metal.", "r²SCAN can give a metal moments that are too large, or that the real one lacks, and can choose the wrong order."], "caution": "Some of these results are doubtful; see the notes after them.", "values": {"magnetic_order": "ferromagnetic", "kind_of_order_is_decided_in_this_method": true, "net_moment_μB_per_formula_unit": 2.0, "magnetisation_T": 0.17, "site_moments_μB": {"Ru": 1.03, "O": [0.14, 0.08, 0.04]}, "spin_polarisation_at_fermi_level_percent": 100, "whole_band_gap_of_the_insulating_spin_eV": 1.1, "list_of_orders": [{"order": "parallel spins", "energy_meV_per_magnetic_atom": 0}, {"order": "spins opposed in none of the Ru–Ru pairs at 5.21 Å and all at 5.68 Å", "energy_meV_per_magnetic_atom": 6.9}, {"order": "spins opposed in all of the Ru–Ru pairs at 5.21 Å and all at 5.68 Å", "energy_meV_per_magnetic_atom": 10.9}, {"order": "spins opposed in all of the Ru–Ru pairs at 5.21 Å and none at 5.68 Å", "energy_meV_per_magnetic_atom": 13.6}]}, "structure": {"cell": {"a": 5.226, "c": 5.678}, "sites": [["Ba", "1a", 0, 0, 0], ["Pd", "1d", "1/3", "2/3", 0.5], ["Ru", "1f", "2/3", "1/3", 0.5], ["O", "6l", 0.3882, 0.0092, 0.6896]], "relaxed_in": "r²SCAN", "starting_structure": "a calculated one from the Alexandria database"}, "ground_state": {"method": "r²SCAN", "program": "dft", "energy_above_hull_meV_per_atom": 43}, "notes_on_the_results": {"notes": ["By their coarse meshes of k-points, the list's energies can be several meV off.", "This is the lowest state found from 21 collinear starts. The list's distances and energies, per Ru, are from rougher runs with fewer k-points, on one structure close to the final one. With the two compared states relaxed and with the full k-points, the best other state lies 6.6 meV per Ru higher. The list leaves out further states, from +17.7 up.", "A distortion to a lower symmetry strains the crystal by up to 1.0% and shifts atoms by up to 0.03 Å, which is averaged out in the structure that is given. Before that averaging, Ru has 6 O (2 at 1.89, 2 at 1.93 and 2 at 1.94 Å).", "It is a half-metal, with its gap in the minority spin.", "The ground state leaves out spin–orbit coupling, which is strong on Ru, and can change or remove the moments, and with them the order and any gap."]}}